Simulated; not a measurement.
{"property": "core-level binding energies and their shifts (XPS)", "surface": "amorphous HfO₂ with 6.7 OH per nm²", "species": "N2O (nitrous oxide), adsorbed whole. 1 of its N is bonded to 1 Hf of the surface.", "structure_from": "r²SCAN+rVV10 in our DFT code relaxed it, after a search with a learned potential. It's the lowest structure found in which the adsorbate stays whole, and its reactions, which may lead lower, weren't searched for. In that functional it lies at -0.48 eV from the clean slab and the free adsorbate.", "series": ["Core levels after adsorption of oxidants on amorphous HfO₂ with 6.7 OH per nm², changing the oxidant", "Core levels after adsorption of N2O on hydroxylated amorphous oxides, changing the oxide", "Core levels after adsorption of N2O on hydroxylated HfO₂, changing its form and face"], "slab": "The slab was cut from a glass that the learned potential PET-MAD-S 1.6 quenched from the melt, and that r²SCAN+rVV10 relaxed to zero stress. Its lower part is held, and carries three split water molecules. That potential placed the water, and annealed the slab, and r²SCAN+rVV10 then chose among several forms. Here its cell has 64 O, 28 Hf, 14 H and 2 N in all, on 1.19 nm², which makes 0.84 of the added species per nm². This is one patch of 1.2 nm² of one glass, whose sites differ from each other and from other patches'.", "definition": "A binding energy is the energy that takes one electron out of that atom's core shell, with the other electrons relaxed and the nuclei held, as in the main line of an X-ray photoelectron spectrum (XPS). It counts from the clean face's vacuum level, with the substrate's own lines held where they are on the clean face, as spectra are aligned in practice. A measured spectrum counts from the sample's Fermi level, and so lies several eV lower, so it's the distances between the lines here, the substrate's included, that compare with one. A shift is this line less the other, so that a positive one is a higher binding energy. Its initial-state part is the change in the depth of the shell's Kohn–Sham level without a hole, and its final-state part is the rest, which is negative where the hole is better screened. Satellites, multiplets and vibrations are left out.", "method": "Plane-wave PAW DFT in VASP 6.6.1, in r²SCAN, HSE06 and PBEsol, all on that one structure, with a cutoff of 450 eV, real-space projectors, Gaussian smearing of 0.05 eV, the Γ point, and the Coulomb kernel cut off across the vacuum. The PAW files are O, Hf_sv_GW, H and N_GW. Each energy is the difference of two self-consistent total energies, with and without the hole (ΔSCF). The hole is spherical and has no spin, and the rest of the core is frozen. The runs have no spin. The electron leaves the slab. Our own classical correction turns the thin slab, with a hole in every cell, into a thick solid with one hole. It treats the hole as a charge in a layered dielectric (after Komsa and Pasquarello, Phys. Rev. Lett. 110, 095505, 2013), whose permittivity is the slab's own answer to a field in r²SCAN. With a hole the bands' fillings are held, with few or no empty bands, so VASP's warnings of too few bands and of their order are expected. The energy is minimised until a step gains under 3 meV, or for at most 16 steps (twice, if those still gain over 30), in PBEsol from the ground state's orbitals, and then in each other functional from the last one's. That aims at the state which grows out of the ground state, though where the hole pulls an empty level down, electrons can drift into it. Charges are Bader's, from critic2, and count the hole's own. They're only a rough guide to a shift, since a hole makes its atom's basin swell, and the border between two atoms of one element moves easily. So a species' gain of Bader electrons overstates what the hole draws from the slab, most of all where its atom is bonded to the surface. A bond here is a distance within about 0.4 Å of the sum of two covalent radii.", "scale": "The calculation gives only differences, so each functional is made to match one measured line of each element, which no shift depends on: N 1s at 405.52 eV in NH3 gas (as given by Jana and Herbert, 2023); O 1s at 539.9 eV in H2O gas (as given by Ozaki et al., 2016); Hf 4f7/2 at 14.2 eV from the Fermi level in hafnium (as given by the X-Ray Data Booklet), with HSE06 made to match r²SCAN on HfCl4 gas instead. ", "known_errors": "Our lab check was on OH, water and small molecules on oxides, half of them on TiO₂. r²SCAN missed 14 measured shifts between two lines of one element in one sample by 0.30 eV on average, or 11% of their mean size (HSE06 by 0.31 eV and PBEsol by 0.29 eV), and by 1.1 at most, and had the right sign in 14 of the 14 of 0.2 eV or more. It missed 4 distances between lines of unlike elements by 0.34 eV on average, or 0.16% (HSE06 by 0.26 eV and PBEsol by 0.53 eV), and by 0.5 at most. That met our own marks. It had no case like this one, with such a species on this sort of substrate, so these values' errors may be larger. A transition metal's own line in a compound is less sure: r²SCAN missed 6 measured shifts of Ti, Cr, Fe and Co between gases by 0.45 eV on average, or 18% (HSE06 by 0.30 eV). The scale of Hf is set in a metallic crystal, and carries over to other materials less well. On such scales r²SCAN's binding energies of gases were off from measurements by -0.1 to +0.1 eV for Sn, -1.2 to -0.3 eV for Ti, -1.1 to -0.3 eV for Cr, +0.3 to +0.4 eV for Fe and +0.2 to +0.9 eV for Co (at most 0.3%), and no other element was tested. A distance between such a line and another element's has that error too, and shifts between like compounds should be surer. On the molecules by which we chose the PAW files, r²SCAN's shifts differed on average from those of all-electron PySCF, whose whole core relaxes, by 0.04 eV for N (1%; 8 molecules; 0.02 eV in the final-state part alone), 0.03 eV for O (2%; 8 molecules; 0.05 eV in the final-state part alone) and 0.04 eV for Hf (2%; 3 molecules; 0.25 eV in the final-state part alone). In tests on a few insulators and semiconductors, a line moved by 0.03 eV on average and 0.16 at most with the holes twice as far apart, at the same coverage (21 holes, in PBEsol); by 0.03 eV on average and 0.10 at most with a thicker slab (9 holes, in PBEsol); by 0.01 eV on average and 0.08 at most with a finer k-mesh (15 holes, in PBEsol); by 0.03 eV on average and 0.13 at most with a cutoff of 600 eV and exact projectors (9 holes, in r²SCAN). Between our thin slabs of one compound, the distance of the substrate's own lines from each other varies by up to about 0.4 eV (0.7 in SrTiO₃). No shift of a surface species from a free molecule was checked against measurements, and such a one also has the error of the face's vacuum level. The lines are for this coverage, and include the field of the species in the other cells. In three PBEsol tests outside metals, a quarter of the coverage moved a line by 0.14 to 0.37 eV, or 14 to 27% of the species' change to the vacuum level. A line also depends on its structure: bonds 0.02 Å shorter moved one molecule's Hf 4f by 0.22 eV.", "substrate": {"about": "Its own lines are of a hole on one atom near the clean slab's middle, which is only 6 Å under its outermost atoms, moved by their initial-state shifts to the mean of that element's atoms there.", "binding_energy_eV": {"Hf 4f7/2": {"r²SCAN": 20.53, "HSE06": 20.5, "PBEsol": 20.19}, "O 1s": {"r²SCAN": 534.35, "HSE06": 534.35, "PBEsol": 534.51}}, "standard_deviation_of_those_atoms'_levels_in_r²SCAN_eV": {"Hf": 0.2, "O": 0.3}, "electronic_permittivity_in_the_slab's_middle_in_r²SCAN": 4.4, "change_of_the_vacuum_level_from_the_clean_face's_in_r²SCAN_eV": -0.05}, "lines": [{"line": "N 1s", "atom": "N1", "which_is": "N in N2O, bonded to N, and to Hf of the surface", "atoms_like_it_with_itself": 1, "bond_lengths_ang": {"N": [1.13], "surface Hf": [2.83]}, "height_over_the_clean_face's_outermost_heavy_atom_ang": -1.3, "doubt": "Its energy was slow to settle, probably as electrons drifted into a level that the hole pulls down. So every functional's value may include some or all of that transfer, and a measured line may be split, or lie higher. ", "binding_energy_eV": {"r²SCAN": 406.6, "HSE06": 407.05, "PBEsol": 406.52}, "shifts": [{"from": "free N2O's N bonded to N", "eV": {"r²SCAN": -1.91, "HSE06": -1.68, "PBEsol": -1.94}, "initial-state_part_in_r²SCAN_eV": 0.29, "final-state_part_in_r²SCAN_eV": -2.2}], "in_r²SCAN": {"bader_charge_without_and_with_the_hole_e": [0.33, -0.27], "species'_gain_of_bader_electrons_with_the_hole": 0.37, "correction_for_the_hole's_images_already_included_eV": 2.51}}, {"line": "O 1s", "atom": "O2", "which_is": "O in N2O, bonded to N", "atoms_like_it_with_itself": 1, "bond_lengths_ang": {"N": [1.18]}, "height_over_the_clean_face's_outermost_heavy_atom_ang": -0.5, "doubt": "Its energy was slow to settle, probably as electrons drifted into a level that the hole pulls down. So every functional's value may include some or all of that transfer, and a measured line may be split, or lie higher. ", "binding_energy_eV": {"r²SCAN": 540.17, "HSE06": 540.2, "PBEsol": 540.02}, "shifts": [{"from": "the substrate's own line", "eV": {"r²SCAN": 5.82, "HSE06": 5.85, "PBEsol": 5.5}, "initial-state_part_in_r²SCAN_eV": 4.29, "final-state_part_in_r²SCAN_eV": 1.53}, {"from": "free N2O's O bonded to N", "eV": {"r²SCAN": -1.63, "HSE06": -1.48, "PBEsol": -1.8}, "initial-state_part_in_r²SCAN_eV": 0.28, "final-state_part_in_r²SCAN_eV": -1.91}], "in_r²SCAN": {"bader_charge_without_and_with_the_hole_e": [-0.34, -0.24], "species'_gain_of_bader_electrons_with_the_hole": 0.26, "correction_for_the_hole's_images_already_included_eV": 2.62}}, {"line": "N 1s", "atom": "N3", "which_is": "N in N2O, bonded to N and O", "atoms_like_it_with_itself": 1, "bond_lengths_ang": {"N": [1.13], "O": [1.18]}, "height_over_the_clean_face's_outermost_heavy_atom_ang": -0.9, "rerun": "So r²SCAN and HSE06 were run again from r²SCAN's own ground state, which stops sooner, with less of that transfer, and those are the values here. Where a transfer is real, the first value may be the better one. PBEsol's correction for the images takes the new dipole too. At first r²SCAN gave 410.03 eV.", "doubt": "Its energy was slow to settle, probably as electrons drifted into a level that the hole pulls down. So every functional's value may include some or all of that transfer, and a measured line may be split, or lie higher. The functionals differ by over 1 eV, which is far more than usual.", "binding_energy_eV": {"r²SCAN": 410.48, "HSE06": 410.94, "PBEsol": 409.86}, "shifts": [{"from": "free N2O's N bonded to N and O", "eV": {"r²SCAN": -2.11, "HSE06": -1.92, "PBEsol": -2.53}, "initial-state_part_in_r²SCAN_eV": 0.29, "final-state_part_in_r²SCAN_eV": -2.4}], "in_r²SCAN": {"bader_charge_without_and_with_the_hole_e": [-0.02, -0.35], "species'_gain_of_bader_electrons_with_the_hole": 0.51, "correction_for_the_hole's_images_already_included_eV": 2.51}}, {"line": "Hf 4f7/2", "atom": "Hf4", "which_is": "surface Hf bonded to 6 O, and to N of the species", "atoms_like_it_with_itself": 1, "bond_lengths_ang": {"O": [1.97, 2.06, 2.07, 2.1, 2.21, 2.25], "species N": [2.83]}, "height_over_the_clean_face's_outermost_heavy_atom_ang": -3.3, "binding_energy_eV": {"r²SCAN": 20.85, "HSE06": 20.85, "PBEsol": 20.5}, "shifts": [{"from": "the substrate's own line", "eV": {"r²SCAN": 0.32, "HSE06": 0.35, "PBEsol": 0.31}, "initial-state_part_in_r²SCAN_eV": 0.21, "final-state_part_in_r²SCAN_eV": 0.11}], "in_r²SCAN": {"bader_charge_without_and_with_the_hole_e": [2.61, 2.75], "correction_for_the_hole's_images_already_included_eV": 2.33}}], "agreement_of_the_functionals": {"shifts_whose_sign_they_agree_on": 5, "shifts_whose_sign_they_disagree_on": 0, "their_mean_span": "0.32 eV, or 13% of the shifts' mean size"}, "clean_face's_top_atoms'_binding_energies_in_r²SCAN_eV": ["O bonded to H and 2 Hf, 2.6 Å deep: 535.39", "O bonded to H and 2 Hf, 1.3 Å deep: 536.52", "Hf bonded to 6 O, 3.3 Å deep: 20.79", "O bonded to H and Hf, 1.5 Å deep: 535.20", "Hf bonded to 7 O, 3.3 Å deep: 20.74", "O bonded to 3 Hf, 3.4 Å deep: 534.43", "O bonded to 4 Hf, 3.5 Å deep: 533.94", "O bonded to 4 Hf, 3.2 Å deep: 534.44"], "structure": {"about": "In Å, with z along the outward normal. The atoms with lines are numbered, and the rest of the species and the slab's nearest atoms follow.", "cell_ang": [[11.045, 0.0, 0.0], [-0.301, 10.819, 0.0], [0.0, 0.0, 23.0]], "atoms": ["N1 0.00 0.00 0.00", "O2 -0.54 2.09 0.79", "N3 -0.27 1.02 0.38", "Hf4 -0.67 -1.89 -2.00", "O -1.60 -2.39 -3.66", "O 0.26 -0.32 -2.95", "O 1.34 -2.33 -1.78", "O -2.10 -2.18 -0.49", "O -2.04 -0.15 -2.08", "O -0.35 -4.09 -2.32", "H -2.20 -3.11 -0.22", "H -2.86 3.14 1.72", "O -0.30 2.64 -2.34", "Hf 2.19 -0.98 -3.19", "O -2.71 3.26 -1.33", "H -3.45 0.74 1.39", "O -3.54 0.76 0.43", "Hf -0.91 -4.15 -4.41", "Hf -3.68 -0.71 -1.10", "Hf -1.11 1.09 -3.57", "O -3.67 3.48 1.31", "Hf 1.86 -4.26 -2.42", "O -4.17 -1.89 -2.64", "O 1.37 -1.88 -4.92", "O -1.75 -0.22 -4.96"]}, "run_times": ["the ground state of a slab in VASP, in PBEsol and then r²SCAN and then HSE06, with its answer to a field (108 atoms): 2,303 s on 16 vCPUs (AMD EPYC).", "a core hole of a slab in VASP, in PBEsol and then r²SCAN and then HSE06, 4 runs (108 atoms): 794 to 1,796 s each on 16 vCPUs (AMD EPYC, Intel Xeon).", "a core hole of a slab in VASP, in r²SCAN and then HSE06, 2 runs (108 atoms): 1,389 to 1,627 s each on 16 vCPUs (AMD EPYC, Intel Xeon)."]}